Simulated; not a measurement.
{"formula": "BaTiO3", "space_group": "P6_3/mmc", "property": "point defect", "of": {"defect": "interstitial H"}, "method": {"name": "r²SCAN supercell at one k-point, searched from several starting structures in PBEsol, corrected for its size, and set against HSE06's band edges", "program": "VASP 6.6.1, with our DFT code for the band edges and the permittivity, and pydefect 0.10.1 for the correction"}, "notes": ["Only its likeliest places were calculated, so a lower one may have been missed. Only the nearest neighbours are listed, so longer bonds may be left out.", "The remaining notes are on the crystal's structure and ground state.", "The crystal lies 8 meV per atom above another structure of this formula, a measured one (COD 9016624) in space group R3m.", "A real form can lie above another if it is made at high pressure or temperature. DFT can also misrank two forms, as r²SCAN puts rutile above anatase, and hcp Co above bcc.", "The gap in r²SCAN is typically 20 to 30% too narrow, by our tests."], "caution": "Some of these results are doubtful; see the notes after them.", "structure": {"cell": {"a": 5.727, "c": 13.954}, "sites": [["Ba", "2b", 0, 0, 0.25], ["Ba", "4f", "1/3", "2/3", 0.097], ["Ti", "2a", 0, 0, 0], ["Ti", "4f", "1/3", "2/3", 0.6537], ["O", "6h", 0.5179, 0.0358, 0.25], ["O", "12k", 0.1652, 0.3304, 0.5806]], "relaxed_in": "r²SCAN", "starting_structure": "a measured one from the Crystallography Open Database"}, "values": {"stable_charges": null, "transition_levels": null, "formation_energy_with_fermi_level_at_valence_band_top_eV": null, "formation_energy_with_fermi_level_in_mid_gap_eV": null}, "ground_state": {"method": "r²SCAN", "program": "our DFT code", "energy_above_hull_meV_per_atom": 8, "magnetic_order": "none"}, "notes_on_the_results": {"notes": ["By its imaginary polar vibration the perfect crystal would distort at 0 K, and these numbers are for the undistorted form.", "Charges from +1 to −1 were calculated, in a supercell of 90 atoms whose images lie 9.9 Å apart. There, at one mean-value k-point, away from Γ, VASP relaxed twelve defect structures with PBEsol, and then, with r²SCAN, the best at each charge that the defect held. A relaxation stops, often at its first step in the second functional, once it is predicted to gain under 4 meV more in the first or 8 meV in the second, and that gain is counted. One that runs out of steps may have up to 50 meV left. The size correction (after Kumagai and Oba) uses a static permittivity taken as 121 to over 200 by axis. In our DFT code's perturbation theory with r²SCAN a polar vibration is imaginary, at 123i cm⁻¹, so the crystal has no static permittivity of its own, and that vibration is taken as real and very soft.", "The band edges are HSE06's, by our DFT code, 3.3 eV apart. Aligned by the mean electrostatic potential, HSE06's valence-band top lies 0.72 eV below r²SCAN's, and its conduction-band bottom 0.40 eV above r²SCAN's, whose gap is 2.19 eV with the supercell's settings. Unless it is said below, a deep level stays put while those edges move, so its depth changes by that edge's shift.", "The defect's levels aren't settled, since the perfect crystal itself gains by the distortion that the defect sets off.", "What follows is what came out all the same, and none of it is settled. Started from the distortion around one of the defect's states, the perfect supercell falls by 0.15 eV in PBEsol, and each state's energy may hold a gain of that kind. As the Fermi level rises through the gap, the defect's charge goes from +1 to 0. (+1/0) lies 3.25 eV above the valence-band top and 0.06 eV below the conduction-band bottom: its electron traps itself on and around one Ti (one with 6 O neighbours), though it is at the point of spreading. That comes from the closed shell's own orbital, counted from the band edge, which avoids the self-interaction that spreads such a carrier. This level moves with that edge, so HSE06's shift is no part of its depth. In our tests an electron that spreads this far over its neighbours came out up to 1 eV deeper than in HSE06, where that charge often wasn't stable.", "At a charge of +1, it has 1 O at 0.98 Å. At a charge of 0 the defect has the trapped electron. 29% of its orbital is on one Ti, with 50% in all on six more Ti, up to 5.7 Å away. The first Ti's 6 bonds to O, of 1.89 to 2.07 Å, change by between −0.03 and +0.07 Å.", "Formation energy, not settled: −0.25 eV with the Fermi level in mid-gap (−1.90 eV at the valence-band top and 1.35 eV at the conduction-band bottom), under the conditions of growth that favour the defect most, with a chemical potential, counted from the element at 0 K, of −0.71 eV for H, in equilibrium with H₂ gas at 1000 K and 1 bar. Steam and other gaseous compounds are counted only as solids at 0 K, so in a crystal that hydrogen reduces easily the true energy is higher. Where the energy is below zero, the defect would form until it had moved the Fermi level. From H₂ gas at 1000 K and 1 bar, whatever else that would form, H⁺ costs −1.90 eV with the Fermi level at the valence-band top.", "These further numbers aren't settled. The distortion that traps the electron costs 0.32 eV, so that its light would peak at 2.93 eV."], "on_the_method": {"known_error": "This sort of defect wasn't checked systematically, but donors' levels deeper than 0.1 eV were 0.4 eV from measured ones on average, and anion vacancies' 0.6 eV; formation energies were 0.5 eV off for Schottky and Frenkel pairs, nearly all in halides, and a like calculation of neutral oxygen vacancies was 0.8 eV off."}}, "run_times": {"this_property": ["Our DFT code, r²SCAN single point (30 atoms, 32 k-points): 21 s on 4 vCPUs (Intel Xeon Platinum 8488C).", "Our DFT code, HSE06 single point (30 atoms, 32 k-points): 66 s on 16 vCPUs (AMD EPYC).", "Our DFT code, r²SCAN single point with band energies (30 atoms, 75 k-points, bands at 4 k-points): 23 s on 4 vCPUs (Intel Xeon 6975P-C).", "Our DFT code, r²SCAN DFPT Γ-point phonons, permittivity and Born charges with their ground state (30 atoms, 50 k-points, further k-points of its own for the field's response): 1.8 min on 16 vCPUs (AMD EPYC).", "pydefect, finite-size charge corrections, 20 runs: 2 to 6 s each on 4 vCPUs (AMD EPYC), summing to 61 s.", "Its runs, timed or not, include those on the perfect crystal, and any on an element, but not those behind its hull of competing phases."]}}